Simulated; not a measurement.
{"formula": "ScGa3", "space_group": "P6_3/mmc", "property": "relaxed structure and formation energy", "method": {"name": "r²SCAN", "program": "dft", "known_error": "On alloys and other crystals with few anions or none in our tests, it missed measured formation enthalpies by 0.05 eV per atom and volumes by 1.5% on average. Its competing phases and elements may have used any of our builds. Put on one zero, their energies agreed within 0.13 meV per atom in nine of ten, but about one magnetic run in fifty ended in another state."}, "notes": ["A learned potential took the relaxation's first steps, and DFT finished it. No distortion of lower symmetry was looked for, except any that an order of spins or orbitals brings, so the crystal may be unstable against one.", "The hull is built from a list of measured and predicted phases of these elements, in the same method. Most of those were relaxed by a learned potential and then loosely by DFT, which in a few left the potential's cell as it was.", "In our tests the cohesive energies of 22 transition metals missed by 0.4 eV per atom on average, and a compound carries its elements' errors in proportion.", "The states at the Fermi level are averaged over about 0.1 eV.", "The formation energy is relative to hcp Sc (ferromagnetic in r²SCAN, unlike the real metal; the moments lower that metal by about 40 meV per Sc atom) and α-Ga."], "values": {"formation_energy_eV_per_atom": -0.464, "energy_above_hull_meV_per_atom": 48, "cohesive_energy_eV_per_atom": 3.6, "band_gap_eV": 0.0, "states_at_fermi_level_per_eV_per_atom": 0.31, "unenhanced_sommerfeld_coefficient_mJ_per_K2_per_mol_of_atoms": 0.72, "density_g_per_cm3": 6.16, "volume_Å3_per_atom": 17.14, "magnetic_order": "none", "dimensions_of_bonding": 3, "is_polar": false, "nearest_neighbours_Å": {"Ga–Ga": 2.74, "Sc–Ga": 2.9}, "neighbours": {"Sc": "12 Ga (6 at 2.90 and 6 at 2.98 Å) [anticuboctahedron]", "Ga": "8 Ga (4 at 2.74, 2 at 2.75 and 2 at 3.21 Å) and 4 Sc (2 at 2.90 and 2 at 2.98 Å) [anticuboctahedron]"}, "lowest_mixture_of_other_formulas": [{"formula": "ScGa2", "space_group": "Imma", "share_of_atoms": 0.75, "formation_energy_eV_per_atom": -0.624, "structure_is_from": "the Materials Project"}, {"formula": "Ga", "share_of_atoms": 0.25}], "energy_above_that_mixture_meV_per_atom": 4}, "measured": ["Measured on ScGa3 (Pm-3m): Sommerfeld coefficient 1.76 mJ/(K² mol of atoms) (below 8 K, from the heat capacity, on a single crystal).", "Measured on ScGa3 (Pm-3m): band gap 0 eV (a metal, no gap).", "Measured on ScGa3 (Pm-3m): volume 17.17 Å³/atom (diffraction)."], "structure": {"cell": {"a": 5.956, "c": 4.463}, "sites": [["Sc", "2c", "1/3", "2/3", 0.25], ["Ga", "6h", 0.8462, 0.6924, 0.25]], "relaxed_in": "r²SCAN", "before_relaxation": {"source": "a calculated one from the Alexandria database", "space_group": "P6_3/mmc", "cell": {"a": 5.881, "c": 4.681}, "sites": [["Sc", "2c", "1/3", "2/3", 0.25], ["Ga", "6h", 0.8419, 0.6838, 0.25]]}}, "notes_on_the_results": {"notes": ["The crystal lies 48 meV per atom above another structure of this formula, a measured one (COD 1523115) in space group Pm-3m. That structure has a formation energy of −0.513 eV per atom and 17.0 Å³ per atom, and is listed with 4 atoms in its primitive cell. On its own mesh of k-points, that structure's gap is zero in r²SCAN.", "No moments survive from a start with parallel spins."]}, "run_times": {"relaxation_and_ground_state": ["The learned potential PET-MAD, first guess at the structure, which DFT may not use (8 atoms): 9 s on 4 vCPUs (Intel Xeon).", "r²SCAN single point, 4 runs (8 atoms): from 3 s (288 k-points, light settings) to 7 s (891 k-points) on 4 vCPUs, summing to 21 s.", "r²SCAN relaxation (8 atoms, 392 k-points, 11 steps): 15 s on 4 vCPUs (AMD EPYC).", "r²SCAN relaxation (8 atoms, 891 k-points, 5 steps): 9 s on 16 vCPUs (Intel Xeon).", "r²SCAN single point with band energies (8 atoms, 441 k-points, bands at 152 k-points): 9 s on 4 vCPUs (Intel Xeon).", "Together these used 6.0 vCPU-minutes."]}}